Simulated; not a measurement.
{"formula": "Y3Ga3Si", "space_group": "Imm2", "property": "magnetic ground state among collinear orders", "method": {"name": "r²SCAN", "program": "dft", "known_error": "On metals with no moment on V to Ni or in an f shell in our tests, it told rightly whether a magnet has a net moment or is an antiferromagnet in 4 of 7, gave moments to 7 of 18 that have no magnetic order, and made weak magnets' moments several times too large. Its competing phases and elements may have used one too. Put on one zero, their energies agreed within 0.13 meV per atom in nine of ten, but about one magnetic run in fifty ended in another state."}, "notes": ["The moments are spins alone, and a site's is that within a sphere whose radius is about 0.4 of its atom's shortest bond.", "A label such as Y1 counts that element's sites, in the structure's order.", "The polarisation is averaged over about 0.1 eV."], "caution": "Some of these results are doubtful; see the notes after them.", "structure": {"cell": {"a": 4.044, "b": 4.23, "c": 18.057}, "sites": [["Y", "2a", 0, 0, 0], ["Y", "2a", 0, 0, 0.3692], ["Y", "2b", 0, 0.5, 0.6819], ["Ga", "2a", 0, 0, 0.5396], ["Ga", "2a", 0, 0, 0.8285], ["Ga", "2b", 0, 0.5, 0.25], ["Si", "2b", 0, 0.5, 0.1181]], "relaxed_in": "r²SCAN", "starting_structure": "a calculated one from the Alexandria database"}, "values": {"magnetic_order": "ferromagnetic", "kind_of_order_is_decided_in_this_method": false, "net_moment_μB_per_formula_unit": 0.69, "magnetisation_T": 0.052, "site_moments_μB": {"Y1": 0.12, "Y2": 0.12}, "spin_polarisation_at_fermi_level_percent": 8, "list_of_orders": [{"order": "parallel spins", "energy_meV_per_magnetic_atom": 0}, {"order": "no moments", "energy_meV_per_magnetic_atom": 17.9}]}, "ground_state": {"method": "r²SCAN", "program": "dft", "energy_above_hull_meV_per_atom": 33}, "notes_on_the_results": {"notes": ["By their coarse meshes of k-points, the list's energies can be several meV off.", "The magnetic order is undecided, since a rougher run with opposed spins, which are slight within the atomic spheres, ended near or below parallel spins and wasn't followed up. The values are for the lowest of the other states. DFT often gives a metal weak moments that the real one lacks, so this one's may not be real.", "No state is clearly lower than this one, of those found from seven collinear starts. The list's distances and energies, per magnetic atom, are from rougher runs with fewer k-points, on the structure relaxed from parallel spins. With the two compared states relaxed and with the full k-points, the best other state lies 15.9 meV per magnetic atom higher. One rougher run, whose opposed spins are slight within the atomic spheres, ended 1.1 meV per magnetic atom below parallel spins, and isn't counted among the other states. So parallel spins may lead by less or not at all. The atoms that count as magnetic here are 2/3 of the Y."]}}